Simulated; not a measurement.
{"material": "amorphous Ti₀.₆Al₀.₄O₁.₈ on SiGe", "family": "amorphous insulators on silicon, germanium and other cubic channels", "design": {"channel": "SiGe", "host": "Ti", "guest": "Al", "share": 0.4, "nitrogen": 0}, "what": "one periodic stack of amorphous Ti₀.₆Al₀.₄O₁.₈ and SiGe(001), with two interfaces", "formula": "Al18Ti27Ge44O97Si44", "method": "A stack is periodic, with two abrupt interfaces on SiGe(001), and has no native oxide, interlayer, hydrogen or fixed charge. The insulator has just enough extra anions to take the electrons of the faces' cut bonds. The channel is an unstrained, ordered cell of eight atoms, and not a random alloy. The insulator was melted and quenched between the faces by the learned potential PET-MAD, with every mass set to 25 u, under restraints that keep the channel whole, its back bonds free of anions, the anions apart and the film unpolarised. Then r²SCAN relaxed it for up to about eight steps at one k-point, with the channel's inner planes held, and lined up the two sides by the potentials at their atoms. The insulator's edges are medians over 6 cells of the glass alone, which PET-MAD quenched and r²SCAN relaxed. They are from PBE0 with 1/ε∞ of exact exchange, in one snapshot of PET-MAD's zero-point and 300 K vibrations. The channel's edges are HSE06's at r²SCAN's lattice, with the valence edge raised as spin–orbit coupling raises r²SCAN's. The code is our DFT code, but for the channel's lattice and spin–orbit shift and the glass's ε∞, which are VASP's.", "check_against_measurements": {"summary": "This method failed its check, against internal photoemission from one group on 12 channels and photoemission from seven groups on silicon. Between channels, a change in the insulator's conduction edge over the channel's valence edge was 0.68 eV off (root mean square), where 0.5 was allowed and predicting no change gives 0.70. A change of insulator was 0.69 eV off for electrons, against 0.64, and 0.87 for holes, against 0.92. Without silica, both were about twice as far off as predicting no change. Against internal photoemission, the conduction edges of insulators other than silica lay 0.5 eV too low on silicon, on average, and 0.5 eV too high on germanium. Barriers for holes were 0.7 eV too high on average, and Al₂O₃'s and HfO₂'s on silicon 0.9 to 2.3 eV too high. Nine of the alloy channels weren't compared, SiGe among them. The channel's gap, which the barrier for electrons subtracts, is unchecked, as are the density, the permittivity and the bonds.", "properties": {}}, "caveats": ["The potential feels no long-range field, and it sets where the ions near the interface end up, and so the interface's dipole. Melting eight pairs again in r²SCAN moved their mean barriers by up to 0.7 eV, and the standard errors leave that out.", "A stack has a gap if r²SCAN gives it over 0.3 eV at its one k-point. The others are averaged in, and the mean is unsound if they are the majority.", "By our own rule, a cell is partly crystallised if its cations' strongest Bragg peak is over half a perfect crystal's. Glassy ones have 0.15 to 0.4 of it, and some lie between.", "The hybrid's gaps of these glasses can miss those of real films by about 2 eV either way. Silica's is 9.9 eV against a measured 8.9 (Afanas'ev and Stesmans, 2000)."], "this_stack": {"electron_barrier_ev": 1.218, "hole_barrier_ev": 3.246, "r2scan_gap_at_one_k_point_ev": 0.601}, "mean_of_all_stacks": {"electron_barrier_ev": 0.784, "hole_barrier_ev": 3.682, "percent_with_a_gap": 80.0}, "partly_crystallised": false, "strongest_bragg_peak_of_the_cations": 0.221, "mean_atom_of_the_channel_faces": {"bonds_to_insulator_anions": 1.938, "bonds_to_insulator_cations": 0.062, "bonds_along_the_face": 0.0, "share_with_under_four_bonds": 0.062}, "largest_force_left_ev_angstrom": 0.049, "quench_ps": 13.8, "structure_from_learned_potential": {"lattice_angstrom": [[11.106, 0.0, 0.0], [0.0, 11.106, 0.0], [0.0, 0.0, 32.037]], "sites_fractional": [["Si", 0.9761, 0.9705, 0.4332], ["Ge", 0.2616, 0.2684, 0.4344], ["Si", 0.0256, 0.5316, 0.4339], ["Ge", 0.2407, 0.7419, 0.4327], ["Si", 0.5235, 0.0158, 0.4313], ["Ge", 0.7329, 0.2273, 0.4362], ["Si", 0.4729, 0.4736, 0.4304], ["Ge", 0.752, 0.7777, 0.4325], ["Si", 0.1177, 0.3794, 0.3915], ["Ge", 0.3763, 0.1239, 0.3918], ["Si", 0.1146, 0.8729, 0.3889], ["Ge", 0.3796, 0.6223, 0.3884], ["Si", 0.6191, 0.3691, 0.3914], ["Ge", 0.8806, 0.1219, 0.3916], ["Si", 0.6214, 0.8837, 0.3852], ["Ge", 0.8745, 0.6275, 0.3923], ["Si", 0.002, 0.25, 0.3483], ["Ge", 0.2456, 0.0003, 0.3483], ["Si", 0.9985, 0.7457, 0.3462], ["Ge", 0.2433, 0.4997, 0.3465], ["Si", 0.501, 0.2462, 0.3471], ["Ge", 0.7517, 0.0056, 0.3452], ["Si", 0.5031, 0.7499, 0.3462], ["Ge", 0.7452, 0.4992, 0.3492], ["Si", 0.1223, 0.125, 0.3033], ["Ge", 0.3778, 0.375, 0.3033], ["Si", 0.1223, 0.625, 0.3033], ["Ge", 0.3778, 0.875, 0.3033], ["Si", 0.6223, 0.125, 0.3033], ["Ge", 0.8778, 0.375, 0.3033], ["Si", 0.6223, 0.625, 0.3033], ["Ge", 0.8778, 0.875, 0.3033], ["Si", 0.0027, 0.0, 0.26], ["Ge", 0.2472, 0.25, 0.26], ["Si", 0.0027, 0.5, 0.26], ["Ge", 0.2472, 0.75, 0.26], ["Si", 0.5027, 0.0, 0.26], ["Ge", 0.7472, 0.25, 0.26], ["Si", 0.5027, 0.5, 0.26], ["Ge", 0.7472, 0.75, 0.26], ["Si", 0.1223, 0.375, 0.2167], ["Ge", 0.3778, 0.125, 0.2167], ["Si", 0.1223, 0.875, 0.2167], ["Ge", 0.3778, 0.625, 0.2167], ["Si", 0.6223, 0.375, 0.2167], ["Ge", 0.8778, 0.125, 0.2167], ["Si", 0.6223, 0.875, 0.2167], ["Ge", 0.8778, 0.625, 0.2167], ["Si", 0.0027, 0.25, 0.1733], ["Ge", 0.2472, 0.0, 0.1733], ["Si", 0.0027, 0.75, 0.1733], ["Ge", 0.2472, 0.5, 0.1733], ["Si", 0.5027, 0.25, 0.1733], ["Ge", 0.7472, 0.0, 0.1733], ["Si", 0.5027, 0.75, 0.1733], ["Ge", 0.7472, 0.5, 0.1733], ["Si", 0.1223, 0.125, 0.13], ["Ge", 0.3778, 0.375, 0.13], ["Si", 0.1223, 0.625, 0.13], ["Ge", 0.3778, 0.875, 0.13], ["Si", 0.6223, 0.125, 0.13], ["Ge", 0.8778, 0.375, 0.13], ["Si", 0.6223, 0.625, 0.13], ["Ge", 0.8778, 0.875, 0.13], ["Si", 0.9998, 0.0003, 0.0872], ["Ge", 0.2562, 0.2465, 0.0862], ["Si", 0.011, 0.4912, 0.0894], ["Ge", 0.2532, 0.7465, 0.0828], ["Si", 0.501, 0.0006, 0.0852], ["Ge", 0.75, 0.2478, 0.0865], ["Si", 0.4951, 0.5064, 0.0848], ["Ge", 0.7456, 0.7527, 0.088], ["Si", 0.1339, 0.3748, 0.0446], ["Ge", 0.3817, 0.1253, 0.0393], ["Si", 0.1148, 0.8737, 0.0445], ["Ge", 0.3877, 0.6289, 0.0319], ["Si", 0.611, 0.3678, 0.0471], ["Ge", 0.8843, 0.1273, 0.0422], ["Si", 0.6216, 0.8737, 0.0426], ["Ge", 0.8825, 0.6186, 0.0529], ["Si", 0.0336, 0.2343, 0.0035], ["Ge", 0.2258, 0.0128, 0.0016], ["Si", 0.0073, 0.7259, 0.0068], ["Ge", 0.2224, 0.5158, 0.9914], ["Si", 0.5293, 0.234, 0.9975], ["Ge", 0.7338, 0.0164, 0.0005], ["Si", 0.5472, 0.7395, 0.9902], ["Ge", 0.7364, 0.5069, 0.0119], ["O", 0.5037, 0.6789, 0.8699], ["O", 0.8505, 0.3127, 0.8936], ["O", 0.441, 0.9539, 0.5513], ["O", 0.6308, 0.135, 0.9874], ["O", 0.0538, 0.0249, 0.4696], ["O", 0.5007, 0.3111, 0.9559], ["O", 0.7385, 0.7166, 0.8995], ["O", 0.9539, 0.571, 0.9243], ["O", 0.0544, 0.4117, 0.8839], ["O", 0.6694, 0.7548, 0.4792], ["O", 0.0168, 0.6799, 0.8567], ["Ti", 0.9113, 0.5437, 0.5292], ["Ti", 0.3513, 0.7289, 0.6513], ["O", 0.5033, 0.6242, 0.6413], ["O", 0.9013, 0.7585, 0.9729], ["Ti", 0.3133, 0.2665, 0.6265], ["O", 0.4189, 0.8008, 0.6947], ["Ti", 0.6346, 0.6014, 0.6795], ["O", 0.5617, 0.5235, 0.8196], ["O", 0.344, 0.8661, 0.6155], ["O", 0.7406, 0.9479, 0.7783], ["O", 0.8247, 0.5149, 0.8423], ["O", 0.7861, 0.2617, 0.4863], ["O", 0.3542, 0.5232, 0.7936], ["O", 0.3137, 0.6162, 0.5902], ["Ti", 0.1102, 0.6176, 0.899], ["O", 0.9852, 0.3154, 0.9669], ["Al", 0.2001, 0.6623, 0.5548], ["O", 0.2243, 0.3365, 0.8304], ["O", 0.1318, 0.7908, 0.5809], ["O", 0.5188, 0.5595, 0.7253], ["O", 0.7559, 0.5429, 0.5183], ["Ti", 0.1904, 0.1382, 0.8527], ["Al", 0.7713, 0.204, 0.8632], ["O", 0.6146, 0.9102, 0.8645], ["O", 0.8852, 0.7651, 0.7464], ["O", 0.1925, 0.3048, 0.5897], ["O", 0.0458, 0.5926, 0.7839], ["O", 0.3609, 0.8877, 0.8788], ["O", 0.4207, 0.3875, 0.6205], ["Ti", 0.8153, 0.6474, 0.9425], ["Al", 0.7227, 0.7868, 0.7697], ["O", 0.9778, 0.5596, 0.7037], ["O", 0.6551, 0.3904, 0.764], ["O", 0.0026, 0.1874, 0.5327], ["O", 0.9114, 0.3398, 0.7347], ["O", 0.6818, 0.1874, 0.7192], ["O", 0.1975, 0.0173, 0.5409], ["O", 0.4169, 0.3075, 0.7461], ["Ti", 0.4506, 0.5283, 0.5964], ["O", 0.6253, 0.9799, 0.615], ["Ti", 0.9687, 0.794, 0.5967], ["Al", 0.0163, 0.4701, 0.7443], ["O", 0.5353, 0.5508, 0.4662], ["O", 0.6202, 0.2361, 0.8752], ["O", 0.6626, 0.641, 0.9846], ["Al", 0.4949, 0.8271, 0.8919], ["O", 0.6912, 0.9572, 0.5325], ["O", 0.1106, 0.9519, 0.7422], ["Al", 0.7492, 0.0057, 0.5811], ["O", 0.109, 0.6329, 0.9904], ["Ti", 0.6781, 0.5951, 0.854], ["Ti", 0.2748, 0.8898, 0.5558], ["Ti", 0.9787, 0.216, 0.7773], ["O", 0.9202, 0.4018, 0.5624], ["O", 0.2147, 0.6765, 0.671], ["Ti", 0.9461, 0.7041, 0.809], ["Ti", 0.8594, 0.249, 0.5379], ["Al", 0.9284, 0.4074, 0.9297], ["O", 0.6188, 0.1166, 0.4473], ["O", 0.399, 0.1264, 0.6195], ["O", 0.1112, 0.5378, 0.5421], ["O", 0.1264, 0.9958, 0.8796], ["O", 0.5529, 0.826, 0.7819], ["Al", 0.0658, 0.6236, 0.6668], ["Ti", 0.4992, 0.137, 0.7433], ["Ti", 0.5012, 0.4558, 0.7646], ["Ti", 0.9228, 0.3896, 0.8447], ["O", 0.8814, 0.9241, 0.5924], ["O", 0.4811, 0.928, 0.4682], ["Al", 0.2564, 0.2989, 0.7302], ["O", 0.2135, 0.2197, 0.4824], ["O", 0.2718, 0.9489, 0.9562], ["Ti", 0.7461, 0.3412, 0.7222], ["Al", 0.8383, 0.7738, 0.689], ["O", 0.7, 0.4498, 0.6824], ["Al", 0.2305, 0.8991, 0.9069], ["O", 0.9199, 0.8725, 0.8893], ["O", 0.1697, 0.7519, 0.9155], ["O", 0.5207, 0.8008, 0.9464], ["O", 0.2314, 0.5621, 0.8576], ["O", 0.8703, 0.8799, 0.4484], ["O", 0.1423, 0.1985, 0.7528], ["Al", 0.9786, 0.985, 0.854], ["Ti", 0.1894, 0.4713, 0.8036], ["O", 0.1211, 0.129, 0.9871], ["Ti", 0.4079, 0.561, 0.8482], ["O", 0.3719, 0.3818, 0.4475], ["O", 0.2678, 0.7643, 0.5186], ["O", 0.54, 0.0927, 0.7941], ["O", 0.8973, 0.0944, 0.7507], ["Al", 0.121, 0.116, 0.5071], ["O", 0.0315, 0.1297, 0.8264], ["O", 0.1328, 0.6266, 0.4442], ["O", 0.9738, 0.7548, 0.6541], ["O", 0.7995, 0.4748, 0.962], ["O", 0.272, 0.0691, 0.812], ["O", 0.7547, 0.9621, 0.9496], ["Ti", 0.4681, 0.9859, 0.6071], ["Al", 0.2194, 0.0565, 0.7604], ["Ti", 0.7712, 0.9105, 0.8969], ["O", 0.5332, 0.4961, 0.5503], ["O", 0.1804, 0.4342, 0.7445], ["O", 0.9166, 0.6831, 0.5592], ["O", 0.8383, 0.9345, 0.6998], ["O", 0.0242, 0.382, 0.7977], ["O", 0.2535, 0.2775, 0.6768], ["O", 0.643, 0.4864, 0.8974], ["Al", 0.7398, 0.0359, 0.7277], ["O", 0.2144, 0.4844, 0.9363], ["Al", 0.2276, 0.3802, 0.8888], ["O", 0.2432, 0.2237, 0.8974], ["Ti", 0.0829, 0.4234, 0.5831], ["O", 0.5461, 0.7325, 0.5442], ["O", 0.5801, 0.9948, 0.7171], ["Al", 0.5331, 0.8452, 0.727], ["Ti", 0.5717, 0.872, 0.5149], ["Ti", 0.6054, 0.6041, 0.5142], ["O", 0.7534, 0.6801, 0.6547], ["O", 0.9597, 0.4951, 0.4763], ["Ti", 0.5483, 0.3552, 0.9024], ["O", 0.9751, 0.8815, 0.8084], ["O", 0.766, 0.708, 0.8143], ["O", 0.822, 0.0546, 0.8654], ["O", 0.8402, 0.2612, 0.8165], ["Al", 0.6011, 0.9547, 0.8108], ["O", 0.4027, 0.4208, 0.8811], ["O", 0.7806, 0.1589, 0.5736], ["O", 0.0753, 0.5175, 0.6256], ["O", 0.3532, 0.0783, 0.7319], ["Ti", 0.9554, 0.9302, 0.7512], ["O", 0.6664, 0.75, 0.7189]]}, "structure_after_r2scan": {"lattice_angstrom": [[11.106, 0.0, 0.0], [0.0, 11.106, 0.0], [0.0, 0.0, 32.037]], "sites_fractional": [["Si", 0.9786, 0.9692, 0.4328], ["Ge", 0.2637, 0.2677, 0.434], ["Si", 0.0264, 0.5278, 0.4332], ["Ge", 0.2309, 0.7301, 0.4205], ["Si", 0.5263, 0.0154, 0.4299], ["Ge", 0.732, 0.2276, 0.4348], ["Si", 0.476, 0.4702, 0.4321], ["Ge", 0.7559, 0.7789, 0.4317], ["Si", 0.1198, 0.3765, 0.3919], ["Ge", 0.3769, 0.1241, 0.3922], ["Si", 0.112, 0.876, 0.3859], ["Ge", 0.3908, 0.6201, 0.388], ["Si", 0.6198, 0.3683, 0.3916], ["Ge", 0.8823, 0.1233, 0.3924], ["Si", 0.6256, 0.8834, 0.3851], ["Ge", 0.8734, 0.6252, 0.3933], ["Si", 0.0023, 0.2503, 0.3478], ["Ge", 0.248, 0.0019, 0.3471], ["Si", 0.9953, 0.7426, 0.3455], ["Ge", 0.2438, 0.4996, 0.3467], ["Si", 0.5007, 0.2463, 0.3469], ["Ge", 0.7538, 0.0068, 0.345], ["Si", 0.5061, 0.7528, 0.3453], ["Ge", 0.745, 0.4982, 0.3487], ["Si", 0.1223, 0.125, 0.3033], ["Ge", 0.3778, 0.375, 0.3033], ["Si", 0.1223, 0.625, 0.3033], ["Ge", 0.3778, 0.875, 0.3033], ["Si", 0.6223, 0.125, 0.3033], ["Ge", 0.8778, 0.375, 0.3033], ["Si", 0.6223, 0.625, 0.3033], ["Ge", 0.8778, 0.875, 0.3033], ["Si", 0.0027, 0.0, 0.26], ["Ge", 0.2472, 0.25, 0.26], ["Si", 0.0027, 0.5, 0.26], ["Ge", 0.2472, 0.75, 0.26], ["Si", 0.5027, 0.0, 0.26], ["Ge", 0.7472, 0.25, 0.26], ["Si", 0.5027, 0.5, 0.26], ["Ge", 0.7472, 0.75, 0.26], ["Si", 0.1223, 0.375, 0.2167], ["Ge", 0.3778, 0.125, 0.2167], ["Si", 0.1223, 0.875, 0.2167], ["Ge", 0.3778, 0.625, 0.2167], ["Si", 0.6223, 0.375, 0.2167], ["Ge", 0.8778, 0.125, 0.2167], ["Si", 0.6223, 0.875, 0.2167], ["Ge", 0.8778, 0.625, 0.2167], ["Si", 0.0027, 0.25, 0.1733], ["Ge", 0.2472, 0.0, 0.1733], ["Si", 0.0027, 0.75, 0.1733], ["Ge", 0.2472, 0.5, 0.1733], ["Si", 0.5027, 0.25, 0.1733], ["Ge", 0.7472, 0.0, 0.1733], ["Si", 0.5027, 0.75, 0.1733], ["Ge", 0.7472, 0.5, 0.1733], ["Si", 0.1223, 0.125, 0.13], ["Ge", 0.3778, 0.375, 0.13], ["Si", 0.1223, 0.625, 0.13], ["Ge", 0.3778, 0.875, 0.13], ["Si", 0.6223, 0.125, 0.13], ["Ge", 0.8778, 0.375, 0.13], ["Si", 0.6223, 0.625, 0.13], ["Ge", 0.8778, 0.875, 0.13], ["Si", 0.9989, 0.0011, 0.0871], ["Ge", 0.2542, 0.2484, 0.0862], ["Si", 0.0087, 0.493, 0.0896], ["Ge", 0.2517, 0.7471, 0.0831], ["Si", 0.4987, 0.0022, 0.0855], ["Ge", 0.7501, 0.2479, 0.0872], ["Si", 0.4937, 0.5066, 0.0853], ["Ge", 0.7437, 0.754, 0.0886], ["Si", 0.1283, 0.3738, 0.0445], ["Ge", 0.3799, 0.1274, 0.039], ["Si", 0.1151, 0.8748, 0.0444], ["Ge", 0.3849, 0.6284, 0.0318], ["Si", 0.6117, 0.3693, 0.0481], ["Ge", 0.8819, 0.1282, 0.0418], ["Si", 0.6181, 0.8742, 0.0433], ["Ge", 0.8799, 0.6206, 0.0531], ["Si", 0.0304, 0.2344, 0.0027], ["Ge", 0.2252, 0.014, 0.0016], ["Si", 0.0063, 0.7261, 0.0079], ["Ge", 0.2185, 0.514, 0.9929], ["Si", 0.529, 0.2381, 0.9988], ["Ge", 0.7276, 0.0182, 0.0028], ["Si", 0.5435, 0.7396, 0.9918], ["Ge", 0.7351, 0.5079, 0.0131], ["O", 0.5029, 0.6769, 0.8704], ["O", 0.8431, 0.3201, 0.8926], ["O", 0.4474, 0.9591, 0.5503], ["O", 0.6301, 0.1395, 0.9875], ["O", 0.0628, 0.016, 0.4689], ["O", 0.5001, 0.3157, 0.9569], ["O", 0.7319, 0.7177, 0.9025], ["O", 0.9501, 0.5707, 0.9256], ["O", 0.0487, 0.4149, 0.883], ["O", 0.6709, 0.7529, 0.4782], ["O", 0.0178, 0.6836, 0.8586], ["Ti", 0.9183, 0.5455, 0.5293], ["Ti", 0.3561, 0.7288, 0.6507], ["O", 0.5077, 0.6281, 0.6434], ["O", 0.9034, 0.7615, 0.9731], ["Ti", 0.3142, 0.2636, 0.6271], ["O", 0.4047, 0.7999, 0.6965], ["Ti", 0.628, 0.5998, 0.6856], ["O", 0.5539, 0.5201, 0.8199], ["O", 0.3564, 0.8639, 0.6141], ["O", 0.7305, 0.9434, 0.7796], ["O", 0.8312, 0.5321, 0.8393], ["O", 0.7848, 0.2688, 0.4846], ["O", 0.3446, 0.5151, 0.7945], ["O", 0.3251, 0.6113, 0.5895], ["Ti", 0.1058, 0.6184, 0.9014], ["O", 0.9822, 0.3103, 0.9646], ["Al", 0.2116, 0.6613, 0.555], ["O", 0.2187, 0.3348, 0.8319], ["O", 0.1425, 0.7889, 0.5812], ["O", 0.4979, 0.5351, 0.7245], ["O", 0.7648, 0.5492, 0.5164], ["Ti", 0.1826, 0.1379, 0.8553], ["Al", 0.7668, 0.205, 0.8638], ["O", 0.6064, 0.9145, 0.8671], ["O", 0.8702, 0.7487, 0.7546], ["O", 0.1964, 0.2974, 0.5883], ["O", 0.0307, 0.5828, 0.7875], ["O", 0.3521, 0.8761, 0.8787], ["O", 0.4229, 0.3847, 0.6225], ["Ti", 0.8126, 0.6505, 0.9449], ["Al", 0.7083, 0.783, 0.7719], ["O", 0.9783, 0.5893, 0.7057], ["O", 0.6423, 0.3728, 0.7659], ["O", 0.0038, 0.187, 0.5286], ["O", 0.9035, 0.3507, 0.7354], ["O", 0.6814, 0.1759, 0.7178], ["O", 0.2003, 0.017, 0.5415], ["O", 0.4013, 0.2955, 0.7471], ["Ti", 0.4606, 0.5251, 0.5989], ["O", 0.6337, 0.9837, 0.613], ["Ti", 0.9785, 0.8002, 0.595], ["Al", 0.0067, 0.4776, 0.7436], ["O", 0.5321, 0.5447, 0.4701], ["O", 0.6154, 0.2347, 0.876], ["O", 0.6603, 0.6429, 0.986], ["Al", 0.489, 0.8256, 0.8931], ["O", 0.697, 0.9574, 0.5301], ["O", 0.1007, 0.9466, 0.7502], ["Al", 0.7558, 0.0082, 0.5781], ["O", 0.1055, 0.6308, 0.9912], ["Ti", 0.6624, 0.6001, 0.8553], ["Ti", 0.2833, 0.8905, 0.5549], ["Ti", 0.9736, 0.2116, 0.7794], ["O", 0.9242, 0.4015, 0.5613], ["O", 0.2201, 0.6653, 0.6672], ["Ti", 0.9237, 0.6863, 0.815], ["Ti", 0.8622, 0.2516, 0.535], ["Al", 0.9207, 0.4094, 0.9306], ["O", 0.6214, 0.115, 0.4469], ["O", 0.4011, 0.1244, 0.6207], ["O", 0.1186, 0.5371, 0.5456], ["O", 0.1196, 0.9942, 0.8812], ["O", 0.5315, 0.8349, 0.7862], ["Al", 0.0725, 0.6174, 0.6634], ["Ti", 0.4928, 0.128, 0.7431], ["Ti", 0.4888, 0.4397, 0.7656], ["Ti", 0.9177, 0.3948, 0.8445], ["O", 0.8897, 0.9298, 0.5903], ["O", 0.483, 0.9291, 0.4674], ["Al", 0.2434, 0.2987, 0.73], ["O", 0.2196, 0.2151, 0.4822], ["O", 0.2727, 0.9564, 0.9551], ["Ti", 0.7377, 0.3324, 0.7236], ["Al", 0.8755, 0.7408, 0.6956], ["O", 0.6919, 0.4439, 0.686], ["Al", 0.2255, 0.8971, 0.9079], ["O", 0.9135, 0.8742, 0.8944], ["O", 0.1631, 0.7527, 0.9191], ["O", 0.5133, 0.7965, 0.9473], ["O", 0.2265, 0.5601, 0.8585], ["O", 0.8739, 0.8786, 0.449], ["O", 0.1379, 0.1933, 0.7533], ["Al", 0.9703, 0.9813, 0.8572], ["Ti", 0.179, 0.4681, 0.8053], ["O", 0.1198, 0.1296, 0.9875], ["Ti", 0.401, 0.559, 0.8479], ["O", 0.3703, 0.3832, 0.4481], ["O", 0.2786, 0.7638, 0.5194], ["O", 0.5378, 0.0965, 0.7944], ["O", 0.8901, 0.09, 0.7524], ["Al", 0.1253, 0.1117, 0.5059], ["O", 0.0247, 0.1237, 0.8269], ["O", 0.1342, 0.6243, 0.4439], ["O", 0.9834, 0.7495, 0.6508], ["O", 0.7943, 0.475, 0.9625], ["O", 0.2684, 0.0741, 0.815], ["O", 0.7442, 0.9592, 0.9519], ["Ti", 0.4763, 0.9878, 0.6057], ["Al", 0.2146, 0.052, 0.7637], ["Ti", 0.7634, 0.9106, 0.8996], ["O", 0.5559, 0.4985, 0.5557], ["O", 0.1671, 0.4346, 0.7441], ["O", 0.9245, 0.6848, 0.56], ["O", 0.8428, 0.9098, 0.7058], ["O", 0.0217, 0.3709, 0.7993], ["O", 0.2486, 0.2723, 0.6768], ["O", 0.6431, 0.4824, 0.8969], ["Al", 0.7361, 0.0232, 0.7275], ["O", 0.2096, 0.4847, 0.9371], ["Al", 0.2233, 0.3821, 0.89], ["O", 0.2351, 0.2257, 0.8992], ["Ti", 0.086, 0.4152, 0.583], ["O", 0.5496, 0.7353, 0.5438], ["O", 0.5758, 0.9847, 0.7177], ["Al", 0.513, 0.8424, 0.7316], ["Ti", 0.5759, 0.8724, 0.5129], ["Ti", 0.6108, 0.6062, 0.5152], ["O", 0.7595, 0.6704, 0.6674], ["O", 0.9709, 0.4921, 0.4776], ["Ti", 0.5446, 0.3547, 0.9027], ["O", 0.9537, 0.8748, 0.8139], ["O", 0.7404, 0.7158, 0.8198], ["O", 0.8181, 0.0561, 0.8679], ["O", 0.8348, 0.2622, 0.817], ["Al", 0.5925, 0.9577, 0.8132], ["O", 0.398, 0.4211, 0.8814], ["O", 0.7846, 0.1621, 0.5713], ["O", 0.0713, 0.4938, 0.6297], ["O", 0.3507, 0.0565, 0.7353], ["Ti", 0.9443, 0.9249, 0.7582], ["O", 0.6308, 0.7298, 0.7275]]}, "definitions": "The barrier for holes is the channel's valence edge less the insulator's, and that for electrons is the insulator's conduction edge less the channel's. By our own rule, the glass's valence edge passes over one filled level for every 20 anions, which in oxides usually puts it 0.2 to 0.7 eV under the highest, and with nitrogen can put it further. Its conduction edge passes over up to as many empty levels that are spread over fewer than ten atoms.", "run_times": ["r²SCAN and HSE06 on the channel's crystal in our DFT code (8 atoms): 40 s on 16 vCPUs (AMD EPYC).", "melt, quench and vibrations of the glass with PET-MAD, 6 runs (112 atoms): 2,667 to 2,996 s each on 4 vCPUs (AMD EPYC).", "r²SCAN relaxation of the glass in our DFT code, 6 runs (112 atoms): 187 to 575 s each on 16 vCPUs (AMD EPYC, Intel Xeon).", "levels of the glass in our DFT code, once with HSE06 and twice with dielectric-dependent PBE0, 6 runs (112 atoms): 313 to 1,207 s each on 16 vCPUs (AMD EPYC, Intel Xeon).", "melt and quench of the insulator on the channel with PET-MAD, 10 runs (230 atoms): 1,176 to 1,997 s each on 16 vCPUs (AMD EPYC).", "r²SCAN relaxation of the stack in our DFT code, 10 runs (230 atoms): 217 to 369 s each on 16 vCPUs (AMD EPYC, Intel Xeon)."]}